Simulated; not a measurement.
{"material": "amorphous SiO₂/largely crystalline HfO₂ with an oxide layer of Eu", "family": "dipole layers between amorphous silica and largely crystalline hafnia", "design": {"dopant": "Eu", "codopant": null, "share": 50}, "added_cations_1e14_per_cm2": {"Eu": 7.26}, "method": "Learned potentials made this structure. NEP89 quenched the two films, and PET-MAD relaxed them, and then, with every mass set to 25 u, melted the middle of the stack at 5000 K, held it at 3200 K for 4.5 ps, cooled it to 1400 K in 9 ps and then to 100 K, and relaxed it. r²SCAN in VASP at 420 eV (PAW, Γ point, dipole correction) then relaxed it for up to 12 steps, towards 0.12 eV/Å. Atoms tagged 0 stayed where the potentials put them, and those tagged 2 moved as one body. A threshold shift is the vacuum step of a blank, which is the same stack with a layer of HfO₂, less this stack's. The learned potential is poor for open 4f shells, so it melted Y in place of Eu, and only the DFT relaxation tells the two apart. There Eu is trivalent, with its 4f electrons held in the core, so their levels are left out of the gap. Our DFT code has no PAW file of Eu, Gd or Yb with 4f in the core, so VASP calculated these cells. The undoped ones are our DFT code's.", "check_against_measurements": "This method missed its check: for six elements, differences between mean shifts were 0.32 V off, where 0.25 was allowed and predicting no change gives 0.44. That supports a large change's direction, and not its size. The other quantities are unchecked. No measured shift was compared for Eu.", "limits": "There is no silicon channel, gate metal or fixed charge, and the layer was put at the interface by hand. The potentials have no explicit long-range electrostatics. PET-MAD's energies favour large dipoles more than r²SCAN's do, so it probably exaggerates differences between layers. The slab's free faces can set its gap. The melt's height is fixed by an assumed volume for each oxide, which the added thickness mostly repeats.", "note": "This is one small glass. Its step scatters from glass to glass by 0.6 to 1.2 V, depending on the layer, so only the mean of many is a prediction. A state's shares are of its weight inside VASP's PAW spheres, and another division would give other shares.", "zero_of_the_shifts": "The blank only adds HfO₂ to HfO₂, which should shift nothing, yet its vacuum step lies 0.26 ± 0.05 V from that of the stack with no layer, for an unknown cause. So the zero of these shifts is unsure by about that much, and those from the blank were mostly more negative than the measured ones.", "threshold_shift_of_all_cells_V": {"mean": -0.406, "standard_error": 0.071, "cells": 128, "mean_from_the_stack_with_no_layer": -0.141}, "r2SCAN": {"vacuum_step_hafnia_less_silica_eV": -2.235, "slab_gap_eV": 3.447, "highest_filled_state_shares": {"O": 0.86, "Si": 0.01, "Hf": 0.0, "Eu": 0.14}, "lowest_empty_state_shares": {"O": 0.13, "Si": 0.0, "Hf": 0.86, "Eu": 0.01}, "threshold_shift_V": 0.554, "largest_force_left_eV_per_angstrom": 0.097, "dopants": {"Eu": {"effective_coordination_number": 5.42, "oxygen_bond_angstrom": 2.319, "share_of_its_oxygens_on_Si": 0.42, "share_of_its_oxygens_on_Hf": 0.68}}, "Si_O_Si_bridges": 42, "oxygens_on_one_Si": 12, "O_O_bonds": 0}, "structure_from_the_learned_potentials": {"cell_angstrom": [10.5, 10.5, 30.0], "elements": "O O Si O O Si O Si Si O O O Si O O O O O O O O O O Si O O O O O Si Si O Si Si O O O O Si O O O O Si Si O Si Si Si O O Si Si O Si O O O Si O O O Si O Si O O Si O O O Si O O Hf O O O Hf O Hf O O O O O O Hf O O Hf O O O O O Hf O Hf O Hf O Hf O Hf Hf O Hf Hf Hf O Hf O O Hf O O Hf O Hf O Hf O O O O O O O O Hf Hf O Hf O O O O Hf O Hf O O O Eu Eu Eu O O Eu O O Eu Eu O O O O O O Eu O Eu O", "tags": "10111001000001111011110001100110010111100010001010000010110100100001101012122121121112211211112112221122221222212121212211221221111211122221121211111111111111111111", "positions_angstrom": [[6.714, 7.779, 11.485], [4.267, 9.809, 9.033], [4.974, 0.901, 11.588], [10.136, 4.398, 11.07], [0.592, 0.288, 15.06], [1.011, 0.326, 6.985], [6.202, 9.382, 7.112], [9.283, 10.167, 12.564], [4.406, 6.244, 7.454], [1.91, 1.123, 5.884], [3.037, 5.492, 7.845], [6.726, 3.792, 5.424], [10.164, 8.204, 6.873], [1.13, 6.376, 10.143], [0.158, 0.517, 12.408], [2.245, 9.659, 13.269], [7.798, 2.618, 12.01], [7.624, 4.59, 7.843], [2.23, 8.996, 10.71], [6.579, 5.27, 13.141], [8.608, 4.167, 17.331], [3.492, 0.761, 10.825], [8.337, 10.475, 8.103], [10.288, 6.881, 9.414], [7.386, 8.302, 9.151], [1.781, 3.853, 9.519], [9.581, 8.926, 13.559], [5.408, 3.419, 7.706], [9.9, 5.67, 8.408], [2.574, 8.444, 12.247], [6.85, 6.376, 14.276], [10.489, 1.35, 7.691], [3.357, 1.663, 6.411], [1.106, 4.788, 10.638], [8.288, 2.269, 6.771], [2.195, 4.745, 11.844], [1.733, 7.152, 12.936], [4.095, 7.881, 12.274], [7.98, 8.257, 10.634], [9.252, 4.658, 5.921], [2.946, 2.609, 7.692], [0.332, 9.541, 6.26], [6.23, 7.903, 13.932], [2.288, 4.052, 8.02], [7.985, 3.82, 6.452], [8.599, 2.178, 9.407], [7.343, 2.39, 10.487], [4.647, 9.438, 7.491], [2.846, 10.156, 9.699], [0.233, 6.815, 6.238], [1.908, 10.267, 8.21], [6.268, 4.406, 8.696], [8.918, 1.454, 8.009], [4.84, 5.424, 6.088], [1.885, 5.459, 13.237], [10.433, 8.205, 8.487], [6.321, 6.091, 15.758], [6.604, 3.823, 10.13], [7.622, 9.087, 7.766], [9.164, 7.131, 10.599], [4.16, 0.255, 6.638], [5.475, 5.844, 8.663], [1.325, 0.509, 13.589], [4.175, 7.852, 7.244], [10.364, 5.351, 6.876], [8.543, 8.26, 6.713], [1.026, 4.237, 7.019], [5.62, 8.398, 12.512], [5.485, 9.994, 12.269], [4.233, 2.712, 5.494], [6.138, 1.28, 10.471], [5.255, 3.833, 6.11], [5.318, 6.258, 18.575], [6.645, 0.79, 24.515], [6.394, 2.652, 20.321], [6.648, 4.289, 24.525], [1.394, 0.788, 24.516], [1.337, 3.147, 16.581], [2.689, 9.53, 24.147], [9.597, 0.7, 17.321], [9.256, 4.074, 19.168], [9.415, 2.537, 22.756], [7.736, 10.014, 19.632], [2.913, 5.023, 14.347], [0.829, 5.989, 16.449], [9.086, 7.789, 24.568], [6.693, 6.036, 22.564], [6.01, 5.929, 20.348], [8.292, 2.269, 19.933], [6.69, 9.539, 22.558], [2.234, 4.712, 17.462], [3.62, 1.204, 16.317], [0.224, 0.745, 20.941], [10.257, 5.936, 19.023], [6.694, 2.546, 22.562], [8.528, 6.323, 14.315], [1.259, 5.907, 20.367], [1.442, 6.034, 22.564], [2.692, 2.533, 24.149], [6.646, 7.791, 24.517], [5.877, 9.676, 20.085], [7.445, 4.693, 19.813], [7.941, 9.536, 24.142], [4.162, 9.532, 22.756], [0.028, 0.787, 23.042], [7.942, 2.535, 24.146], [5.357, 9.842, 18.111], [7.942, 6.036, 24.149], [2.69, 6.031, 24.151], [0.027, 7.786, 23.043], [3.835, 7.783, 24.574], [6.997, 2.03, 13.973], [3.84, 4.282, 24.576], [8.513, 3.245, 14.415], [5.276, 7.784, 23.046], [0.756, 7.778, 20.903], [4.164, 6.034, 22.763], [9.371, 0.58, 19.262], [1.393, 7.783, 24.519], [0.03, 4.287, 23.046], [2.29, 4.148, 19.48], [1.682, 9.62, 20.426], [9.086, 0.784, 24.567], [9.413, 9.538, 22.75], [3.95, 4.363, 16.792], [3.834, 0.778, 24.569], [1.444, 2.543, 22.562], [2.163, 1.848, 13.685], [5.163, 4.22, 20.932], [5.862, 2.457, 18.398], [5.47, 1.108, 16.926], [5.281, 4.286, 23.05], [2.074, 8.816, 17.095], [1.469, 2.475, 20.343], [0.139, 4.242, 20.948], [4.166, 2.536, 22.762], [1.44, 9.534, 22.56], [9.089, 4.285, 24.569], [5.275, 0.784, 23.044], [5.686, 7.829, 20.902], [0.538, 7.69, 17.747], [1.397, 4.286, 24.524], [2.316, 0.934, 19.435], [9.414, 6.036, 22.76], [10.04, 4.075, 15.67], [6.138, 4.537, 17.081], [8.922, 10.136, 15.548], [5.412, 0.938, 20.878], [5.792, 2.823, 15.517], [3.668, 3.003, 14.671], [5.121, 1.93, 12.885], [6.887, 0.569, 15.635], [1.532, 0.781, 17.035], [10.432, 7.27, 14.542], [0.272, 9.452, 18.966], [8.632, 9.657, 11.163], [0.332, 5.166, 13.756], [3.477, 8.958, 19.918], [0.087, 2.488, 18.941], [8.227, 0.475, 13.494], [3.902, 8.038, 18.03], [2.266, 6.6, 18.665], [8.647, 4.65, 12.592], [9.721, 8.25, 16.409]]}, "structure_after_r2SCAN": {"cell_angstrom": [10.5, 10.5, 30.0], "elements": "O O Si O O Si O Si Si O O O Si O O O O O O O O O O Si O O O O O Si Si O Si Si O O O O Si O O O O Si Si O Si Si Si O O Si Si O Si O O O Si O O O Si O Si O O Si O O O Si O O Hf O O O Hf O Hf O O O O O O Hf O O Hf O O O O O Hf O Hf O Hf O Hf O Hf Hf O Hf Hf Hf O Hf O O Hf O O Hf O Hf O Hf O O O O O O O O Hf Hf O Hf O O O O Hf O Hf O O O Eu Eu Eu O O Eu O O Eu Eu O O O O O O Eu O Eu O", "tags": "10111001000001111011110001100110010111100010001010000010110100100001101012122121121112211211112112221122221222212121212211221221111211122221121211111111111111111111", "positions_angstrom": [[6.722, 7.8, 11.492], [4.267, 9.809, 9.033], [4.948, 0.963, 11.524], [10.121, 4.378, 11.054], [0.542, 0.307, 14.978], [1.011, 0.326, 6.985], [6.202, 9.382, 7.112], [9.256, 10.22, 12.506], [4.406, 6.244, 7.454], [1.91, 1.123, 5.884], [3.037, 5.492, 7.845], [6.726, 3.792, 5.424], [10.164, 8.204, 6.873], [1.122, 6.36, 10.152], [0.155, 0.527, 12.322], [2.224, 9.669, 13.232], [7.76, 2.666, 11.997], [7.624, 4.59, 7.843], [2.214, 9.026, 10.668], [6.448, 5.405, 13.277], [8.681, 4.299, 17.278], [3.463, 0.811, 10.773], [8.337, 10.475, 8.103], [10.288, 6.881, 9.414], [7.386, 8.302, 9.151], [1.789, 3.845, 9.519], [9.528, 8.974, 13.492], [5.408, 3.419, 7.706], [9.9, 5.67, 8.408], [2.57, 8.473, 12.187], [6.816, 6.571, 14.322], [10.489, 1.35, 7.691], [3.357, 1.663, 6.411], [1.094, 4.762, 10.634], [8.288, 2.269, 6.771], [2.18, 4.716, 11.854], [1.724, 7.183, 12.835], [4.093, 7.922, 12.232], [7.98, 8.276, 10.625], [9.252, 4.658, 5.921], [2.946, 2.609, 7.692], [0.332, 9.541, 6.26], [6.214, 8.091, 13.916], [2.288, 4.052, 8.02], [7.985, 3.82, 6.452], [8.599, 2.178, 9.407], [7.344, 2.419, 10.468], [4.647, 9.438, 7.491], [2.837, 10.182, 9.667], [0.233, 6.815, 6.238], [1.908, 10.267, 8.21], [6.268, 4.406, 8.696], [8.918, 1.454, 8.009], [4.84, 5.424, 6.088], [1.857, 5.52, 13.191], [10.433, 8.205, 8.487], [6.316, 6.458, 15.844], [6.633, 3.874, 10.142], [7.622, 9.087, 7.766], [9.16, 7.138, 10.605], [4.16, 0.255, 6.638], [5.475, 5.844, 8.663], [1.3, 0.523, 13.519], [4.175, 7.852, 7.244], [10.364, 5.351, 6.876], [8.543, 8.26, 6.713], [1.026, 4.237, 7.019], [5.606, 8.471, 12.462], [5.464, 10.052, 12.177], [4.233, 2.712, 5.494], [6.117, 1.343, 10.414], [5.255, 3.833, 6.11], [5.382, 6.368, 18.512], [6.689, 0.97, 24.385], [6.446, 2.817, 20.221], [6.692, 4.47, 24.395], [1.438, 0.968, 24.386], [1.511, 3.212, 16.478], [2.733, 9.71, 24.017], [9.508, 0.883, 17.227], [9.311, 4.213, 19.106], [9.459, 2.718, 22.626], [7.821, 10.133, 19.562], [2.848, 5.164, 14.365], [0.851, 6.057, 16.456], [9.131, 7.97, 24.438], [6.737, 6.216, 22.434], [6.083, 6.088, 20.262], [8.34, 2.418, 19.828], [6.734, 9.72, 22.428], [2.286, 4.823, 17.399], [3.638, 1.252, 16.276], [0.249, 0.917, 20.831], [10.284, 6.09, 18.966], [6.738, 2.726, 22.432], [8.486, 6.469, 14.295], [1.298, 6.076, 20.264], [1.486, 6.214, 22.434], [2.736, 2.714, 24.02], [6.69, 7.971, 24.387], [5.948, 9.828, 19.992], [7.503, 4.833, 19.734], [7.985, 9.716, 24.012], [4.206, 9.712, 22.626], [0.072, 0.968, 22.912], [7.986, 2.716, 24.016], [5.449, 10.001, 18.042], [7.986, 6.217, 24.019], [2.735, 6.212, 24.021], [0.071, 7.967, 22.913], [3.879, 7.964, 24.444], [6.96, 2.082, 13.912], [3.884, 4.462, 24.446], [8.438, 3.328, 14.379], [5.32, 7.964, 22.916], [0.768, 7.966, 20.742], [4.208, 6.214, 22.633], [9.404, 0.753, 19.164], [1.438, 7.964, 24.389], [0.075, 4.467, 22.916], [2.313, 4.299, 19.411], [1.775, 9.801, 20.314], [9.13, 0.964, 24.437], [9.457, 9.718, 22.62], [4.011, 4.536, 16.75], [3.878, 0.959, 24.439], [1.488, 2.724, 22.432], [2.131, 1.866, 13.622], [5.223, 4.391, 20.827], [5.91, 2.574, 18.334], [5.477, 1.251, 16.857], [5.325, 4.466, 22.92], [2.102, 8.815, 16.876], [1.504, 2.638, 20.255], [0.175, 4.404, 20.847], [4.211, 2.717, 22.632], [1.484, 9.715, 22.43], [9.134, 4.465, 24.44], [5.32, 0.964, 22.914], [5.722, 7.994, 20.794], [0.598, 7.792, 17.711], [1.441, 4.467, 24.394], [2.444, 1.12, 19.476], [9.458, 6.217, 22.63], [10.104, 4.048, 15.596], [6.246, 4.679, 16.998], [8.812, 10.155, 15.519], [5.501, 1.093, 20.779], [5.79, 2.905, 15.479], [3.615, 3.092, 14.646], [5.103, 1.98, 12.825], [6.79, 0.624, 15.519], [1.527, 0.778, 16.966], [10.476, 7.369, 14.544], [0.455, 9.729, 18.768], [8.603, 9.701, 11.111], [0.294, 5.242, 13.7], [3.506, 9.098, 19.738], [0.146, 2.634, 18.824], [8.222, 0.562, 13.43], [4.032, 8.13, 17.794], [2.323, 6.726, 18.604], [8.552, 4.79, 12.532], [9.713, 8.312, 16.458]]}, "run_times": ["melt and quench of 2 cells with the learned potential PET-MAD, 64 runs (164 atoms): 2,331 to 5,099 s each on 4 vCPUs (AMD EPYC, Intel Xeon).", "r²SCAN relaxation in VASP, 128 runs (164 atoms): 930 to 4,250 s each on 16 vCPUs (AMD EPYC, Intel Xeon).", "HSE06 single point in VASP, 4 runs (164 atoms): 1,273 to 1,551 s each on 16 vCPUs (AMD EPYC)."]}